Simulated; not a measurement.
{"property": "core-level binding energies and their shifts (XPS)", "surface": "bare NiAl(110)", "species": "C2H4 (ethylene), adsorbed whole. 2 of its C are each bonded to 1 Ni of the surface.", "structure_from": "r²SCAN+rVV10 in our DFT code relaxed it, after a search with a learned potential. It's the lowest structure found in which the adsorbate stays whole, and its reactions, which may lead lower, weren't searched for. In that functional it lies at -0.63 eV from the clean slab and the free adsorbate.", "series": ["Core levels after adsorption of the C2 hydrocarbons on bare NiAl(110), changing the order of the C–C bond", "Core levels after adsorption of C2H4 on bare silicides and aluminides, changing the compound"], "slab": "The slab was cut from the bulk crystal, with 4 atomic layers. The lowest 2 are held at the bulk's places. Here its cell has 32 Ni, 32 Al, 2 C and 4 H in all, on 0.92 nm², which makes 1.08 of the added species per nm².", "definition": "A binding energy is the energy that takes one electron out of that atom's core shell, with the other electrons relaxed and the nuclei held, as in the main line of an X-ray photoelectron spectrum (XPS). It counts from the Fermi level. For a shift from a gas, the clean face's work function is added. A shift is this line less the other, so that a positive one is a higher binding energy. Its initial-state part is the change in the depth of the shell's Kohn–Sham level without a hole, and its final-state part is the rest, which is negative where the hole is better screened. Satellites, multiplets and vibrations are left out.", "method": "Plane-wave PAW DFT in VASP 6.6.1, in r²SCAN, RPBE and PBEsol, all on that one structure, with a cutoff of 450 eV, real-space projectors, Gaussian smearing of 0.15 eV, a Γ-centred 3×3 mesh, and the Coulomb kernel cut off across the vacuum. The PAW files are Ni, Al_GW, C and H. Each energy is the difference of two self-consistent total energies, with and without the hole (ΔSCF). The hole is spherical and has no spin, and the rest of the core is frozen. The runs have no spin. The electron goes to the Fermi level. Our own classical correction, for a charge and its mirror image with the calculated dipole, takes out the repulsion of the hole's periodic images. Charges are Bader's, from critic2, and count the hole's own. They're only a rough guide to a shift, since a hole makes its atom's basin swell, and the border between two atoms of one element moves easily. So a species' gain of Bader electrons overstates what the hole draws from the slab, most of all where its atom is bonded to the surface. A bond here is a distance within about 0.4 Å of the sum of two covalent radii.", "scale": "The calculation gives only differences, so each functional is made to match one measured line of each element, which no shift depends on: C 1s at 290.84 eV in CH4 gas (as given by Wang and Chong, 2025); Ni 2p3/2 at 852.8 eV from the Fermi level in NiAl (as given by Hsu et al., 1988); Al 2p3/2 at 72.7 eV from the Fermi level in aluminium (as given by Preobrajenski et al., 2021).", "known_errors": "Our lab check was on faces of metals, clean and with atoms or small molecules. r²SCAN missed 19 measured shifts of the substrate's own top atoms by 0.07 eV on average, or 20% of their mean size (RPBE by 0.06 eV and PBEsol by 0.06 eV), and by 0.1 at most, and had the right sign in 15 of the 15 of 0.2 eV or more. It missed 34 binding energies by 0.20 eV on average, or 0.05% (RPBE by 0.26 eV and PBEsol by 0.27 eV), and by 0.7 at most. In a change of those from one species or surface to another it missed by 0.29 eV, or 23% of the changes' mean size. That met our own marks. It had no case like this one, with such a species on this sort of substrate, so these values' errors may be larger. The scale of Al is set in a metallic crystal, and carries over to other materials less well. On such scales r²SCAN's binding energies of gases were off from measurements by -0.1 to +0.1 eV for Sn, -1.2 to -0.3 eV for Ti, -1.1 to -0.3 eV for Cr, +0.3 to +0.4 eV for Fe and +0.2 to +0.9 eV for Co (at most 0.3%), and no other element was tested. A distance between such a line and another element's has that error too, and shifts between like compounds should be surer. On the molecules by which we chose the PAW files, r²SCAN's shifts differed on average from those of all-electron PySCF, whose whole core relaxes, by 0.05 eV for C (1%; 10 molecules; 0.03 eV in the final-state part alone), 0.08 eV for Ni (8%; 3 molecules; 0.23 eV in the final-state part alone) and 0.15 eV for Al (6%; 6 molecules; 0.09 eV in the final-state part alone). In tests on Al, Cu or Ru, a line moved by 0.02 eV on average and 0.07 at most with the holes twice as far apart, at the same coverage (6 holes, in PBEsol); by 0.01 eV on average and 0.02 at most with a finer k-mesh (6 holes, in PBEsol); by 0.04 eV on average and 0.14 at most with a cutoff of 600 eV and exact projectors (6 holes, in r²SCAN). At the top of a tall species the holes' distance moved one by 0.11 eV. No thicker slab of a metal was tested. No shift of a surface species from a free molecule was checked against measurements, and such a one also has the error of the face's vacuum level. The lines are for this coverage, and include the field of the species in the other cells. In three PBEsol tests outside metals, a quarter of the coverage moved a line by 0.14 to 0.37 eV, or 14 to 27% of the species' change to the vacuum level. A line also depends on its structure: bonds 0.02 Å shorter moved one molecule's Hf 4f by 0.22 eV.", "substrate": {"about": "Its own lines are of a hole in a supercell of 128 atoms of the bulk crystal, at the slab's calculated lattice. The scales' crystals have lattices of their own, so even a pure metal's line can differ a little from the one that sets its scale.", "binding_energy_eV": {"Ni 2p3/2": {"r²SCAN": 852.87, "RPBE": 852.87, "PBEsol": 852.87}, "Al 2p3/2": {"r²SCAN": 72.42, "RPBE": 72.48, "PBEsol": 72.46}}, "clean_face's_work_function_eV": {"r²SCAN": 4.83, "RPBE": 4.62, "PBEsol": 4.81}, "work_function_with_the_species_in_r²SCAN_eV": 4.3}, "lines": [{"line": "C 1s", "atom": "C1", "which_is": "C in C2H4, bonded to 2 H and C, and to Ni of the surface", "atoms_like_it_with_itself": 2, "bond_lengths_ang": {"H": [1.08, 1.09], "C": [1.42], "surface Ni": [2.07]}, "height_over_the_clean_face's_outermost_heavy_atom_ang": 2.1, "binding_energy_eV": {"r²SCAN": 283.96, "RPBE": 283.98, "PBEsol": 284.06}, "shifts": [{"from": "free C2H4's C bonded to 2 H and C", "eV": {"r²SCAN": -2.05, "RPBE": -2.21, "PBEsol": -2.06}, "initial-state_part_in_r²SCAN_eV": 1.56, "final-state_part_in_r²SCAN_eV": -3.61}], "in_r²SCAN": {"bader_charge_without_and_with_the_hole_e": [-0.25, -1.25], "species'_gain_of_bader_electrons_with_the_hole": 0.78, "correction_for_the_hole's_images_already_included_eV": -0.01}}, {"line": "Ni 2p3/2", "atom": "Ni2", "which_is": "surface Ni bonded to 6 Al and 4 Ni, and to 2 C of the species", "atoms_like_it_with_itself": 1, "bond_lengths_ang": {"Al": [2.49, 2.5, 2.54, 2.55, 2.59, 2.59], "Ni": [2.94, 2.94, 2.98, 2.99], "species C": [2.07, 2.08]}, "height_over_the_clean_face's_outermost_heavy_atom_ang": 0.1, "binding_energy_eV": {"r²SCAN": 853.15, "RPBE": 853.12, "PBEsol": 853.11}, "shifts": [{"from": "the substrate's own line", "eV": {"r²SCAN": 0.28, "RPBE": 0.25, "PBEsol": 0.24}, "initial-state_part_in_r²SCAN_eV": 0.35, "final-state_part_in_r²SCAN_eV": -0.07}], "in_r²SCAN": {"bader_charge_without_and_with_the_hole_e": [-1.06, -0.42], "correction_for_the_hole's_images_already_included_eV": 0.0}}], "agreement_of_the_functionals": {"shifts_whose_sign_they_agree_on": 2, "shifts_whose_sign_they_disagree_on": 0, "their_mean_span": "0.10 eV, or 9% of the shifts' mean size"}, "clean_face's_top_atoms'_binding_energies_in_r²SCAN_eV": ["Ni bonded to 6 Al and 4 Ni, 0.2 Å deep: 852.50", "Ni bonded to 8 Al and 6 Ni, 2.1 Å deep: 852.83"], "structure": {"about": "In Å, with z along the outward normal. The atoms with lines are numbered, and the rest of the species and the slab's nearest atoms follow.", "cell_ang": [[11.43, 0.0, 0.0], [-5.715, 8.082, 0.0], [0.0, 0.0, 19.0]], "atoms": ["C1 0.00 0.00 0.00", "Ni2 -0.47 -0.50 -1.95", "C -0.98 -1.02 -0.01", "H 1.02 -0.26 0.26", "H -0.30 1.00 0.30", "H -2.00 -0.76 0.25", "H -0.68 -2.02 0.29", "Al -1.92 -2.53 -2.11", "Al 0.97 1.53 -2.11", "Al 1.01 -2.56 -2.15", "Al -1.95 1.56 -2.16", "Al -1.88 -0.50 -4.12", "Al 0.94 -0.50 -4.12", "Ni -3.39 -0.49 -2.28", "Ni 2.45 -0.51 -2.28", "Ni -0.48 -2.50 -4.16", "Ni -0.47 1.51 -4.17"]}, "run_times": ["the ground state of a slab in VASP, in PBEsol and then RPBE and then r²SCAN (70 atoms): 609 s on 16 vCPUs (AMD EPYC).", "a core hole of a slab in VASP, in PBEsol and then RPBE and then r²SCAN, 2 runs (70 atoms): 891 to 1,279 s each on 16 vCPUs (AMD EPYC)."]}